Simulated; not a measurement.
{"formula": "Ti2GaN", "space_group": "P6_3/mmc", "property": "relaxed structure and ground state", "method": {"name": "r²SCAN", "program": "dft", "in_general": "The crystal is relaxed with density functional theory in a plane-wave PAW code, using r²SCAN, a meta-GGA functional, with spin. DFT starts from a learned potential's guess (PET-MAD or PET-OMat) where that lies near the starting structure, and from the starting structure too where the guess goes far. A few collinear magnetic orders are tried wherever a moment survives, and the relaxation keeps the starting symmetry unless such an order lowers it. All this is at 0 K, for perfectly ordered crystals, without zero-point energy, spin–orbit coupling, a Hubbard U or long-range dispersion forces."}, "structure": {"cell": {"a": 2.998, "c": 13.253}, "sites": [["Ti", "4f", "1/3", "2/3", 0.5869], ["Ga", "2c", "1/3", "2/3", 0.25], ["N", "2a", 0, 0, 0]], "relaxed_in": "r²SCAN", "starting_structure": "a calculated one from the Materials Project", "before_relaxation": {"space_group": "P6_3/mmc", "cell": {"a": 3.001, "c": 13.27}, "sites": [["Ti", "4f", "1/3", "2/3", 0.5872], ["Ga", "2c", "1/3", "2/3", 0.25], ["N", "2a", 0, 0, 0]]}}, "values": {"volume_Å3_per_atom": 12.89, "density_g_per_cm3": 5.78, "formation_energy_eV_per_atom": -1.326, "cohesive_energy_eV_per_atom": 5.57, "band_gap_eV": 0.0, "magnetic_order": "none"}, "notes_on_the_results": {"notes": ["Relaxed Ti₂GaN: space group P6_3/mmc, 8 atoms in the primitive cell, 12.89 Å³ per atom, 5.78 g/cm³", "Neighbours: Ti has 3 N at 2.08 Å, 3 Ga at 2.77 Å and 9 Ti (3 at 2.88 and 6 at 3.00 Å). Ga has 6 Ti at 2.77 Å and 6 Ga at 3.00 Å [anticuboctahedron]. N has 6 Ti at 2.08 Å [NTi₆ octahedron].", "Formation energy: −1.326 eV per atom, from ω-Ti (space group P6/mmm, lower in r²SCAN than its usual form), α-Ga (space group Cmce) and N₂ molecules.", "Magnetism: no moments. No lower state came from starting with parallel spins.", "Band gap (r²SCAN): none, so it is a metal. The density of states at the Fermi level, averaged over about 0.1 eV, is 0.41 per eV per atom."]}, "run_times": {"this_calculation": ["r²SCAN single point, 5 runs (8 atoms): from 4 s (432 k-points, light settings) to 12 s (1,156 k-points) on 4 vCPUs (AMD EPYC), summing to 40 s.", "r²SCAN relaxation (8 atoms, 432 k-points, 6 steps): 6 s on 4 vCPUs (AMD EPYC).", "r²SCAN relaxation (8 atoms, 1,156 k-points, 4 steps): 7 s on 16 vCPUs (AMD EPYC).", "r²SCAN single point with band energies (8 atoms, 507 k-points, bands at 174 k-points): 9 s on 4 vCPUs (AMD EPYC).", "Together these used 5.5 vCPU-minutes."]}}